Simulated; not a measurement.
{"formula": "TaNb2W2Mo4", "space_group": "C2/m", "property": "orbital make-up of the electronic states", "method": {"name": "r²SCAN, with Löwdin's projections of the states", "program": "our DFT code", "known_error": "In our tests on 61 crystals, our DFT code and VASP agreed within 0.05 eV on a centre and 1 point on a share nine times in ten, but another choice of orbitals often changes a share by 10 to 60% of itself, and typically moves a centre by 0.1 eV, or by 0.3 for an early metal's d and 0.7 for a metal's p."}, "notes": ["Our DFT code projects the states on free atoms' orbitals, made orthogonal by Löwdin's method, and our own script averages over energy, so counts and shares are approximate.", "A shell's centre is the mean energy of the middle 80% of its filled states, over all its element's atoms, and its marks are the means around their 10% and 90% points. Its count includes its share of the bonds, so a formally empty shell has one too.", "Energies are from the Fermi level, and states are counted down to −17 eV. A shell may have gaps between its marks, so its centre is a mean and needn't be a level. Weight in a distant band can pull a mark far out, and the centre too.", "Densities of states are of both spins, and are converged to about 5%, except beside narrow peaks and in dips. Those at the Fermi level are averaged over about 0.1 eV, so beside a steep edge they take in its tail.", "The rest of the states lies in shells that aren't named, such as most elements' outer s, or in no orbital, as between the atoms. Most metals' empty p shells aren't projected on, so their neighbours' counts and shares take in part of that weight.", "These states are calculated without spin–orbit coupling, which would split Ta 5d and W 5d."], "structure": {"cell": {"a": 13.646, "b": 3.195, "c": 7.13, "beta": 108.58}, "sites": [["Ta", "2a", 0, 0, 0], ["Nb", "4i", 0.3323, 0, 0.9986], ["W", "4i", 0.1096, 0, 0.6611], ["Mo", "4i", 0.2229, 0, 0.3397], ["Mo", "4i", 0.4435, 0, 0.6609]], "relaxed_in": "r²SCAN", "starting_structure": "a calculated one from the Alexandria database"}, "values": {"filled_shells": {"Ta 5d": {"electrons_per_atom": 3.9, "centre_eV": -2.12, "lower_mark_eV": -4.1, "upper_mark_eV": -0.6}, "Nb 4d": {"electrons_per_atom": 4.3, "centre_eV": -2.12, "lower_mark_eV": -4.2, "upper_mark_eV": -0.6}, "W 5d": {"electrons_per_atom": 4.8, "centre_eV": -2.59, "lower_mark_eV": -4.4, "upper_mark_eV": -0.8}, "Mo 4d": {"electrons_per_atom": 5.2, "centre_eV": -2.53, "lower_mark_eV": -4.4, "upper_mark_eV": -0.8}}, "states_at_the_fermi_level_per_eV_per_atom": 0.47, "mean_states_per_eV_per_atom_in_ranges_from_the_fermi_level": {"−1.5 to 0 eV": 1.05, "−0.3 to 0 eV": 0.5, "0 to 0.3 eV": 0.46, "0 to 1.5 eV": 0.59}, "shares_at_the_fermi_level_percent": {"Mo 4d": 35, "Nb 4d": 19, "W 5d": 17, "Ta 5d": 9, "the rest": 20}, "states_at_the_fermi_level_per_eV_per_atom_of_its_element": {"Ta 5d": 0.37, "Nb 4d": 0.4, "W 5d": 0.36, "Mo 4d": 0.38}}, "ground_state": {"method": "r²SCAN", "program": "our DFT code", "energy_above_hull_meV_per_atom": 62, "magnetic_order": "none"}, "notes_on_the_results": {"notes": ["Within 1.5 eV of the Fermi level the density of states, per eV and atom and averaged over about 0.1 eV, is highest (1.52) at −1.25 eV. It stays above half of that from −2.98 to −0.48 eV, which reaches beyond those 1.5 eV. Within 1.5 eV of the Fermi level it is lowest (0.43) at +0.45 eV."]}, "run_times": {"this_property": ["Our DFT code, r²SCAN single point with density of states (9 atoms, 726 k-points, 4,410-point k-mesh for the density of states): 50 s on 16 vCPUs (AMD EPYC)."]}}